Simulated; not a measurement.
{"formula": "Ca3BiP", "space_group": "Pnma", "property": "Seebeck coefficient against doping and temperature", "of": {"carriers": "electrons"}, "method": {"name": "Boltzmann equation at a constant relaxation time, on HSE06's bands with spin–orbit coupling, as our own script fitted them to its levels and r²SCAN's", "program": "The DFT code and BoltzTraP2 26.3.1", "known_error": "In our only tests with gaps over 1 eV in r²SCAN, on three oxides and TiCoSb, whose gaps reach 2.2 eV, it fell short of all 14 measured coefficients, typically by a third."}, "notes": ["BoltzTraP2 interpolated the bands from 74 k-points that symmetry leaves distinct, and misses further points near the edges by about 2 meV.", "Each mass is that of one parabolic band with as many electrons and the same conductivity or Seebeck coefficient.", "The values without an axis are for grains of all orientations side by side.", "While one sign of carrier conducts, the coefficient depends on how the relaxation time changes with energy, and not on its length. The second set of values has scattering in proportion to the density of states, which in doped crystals missed measurements by more, nearly always falling short, and sometimes had the wrong sign.", "Doping only moves the Fermi level in the static crystal's bands, which is crude at 10²¹ per cm³. Phonon drag and polarons are left out, and whether the crystal can be so doped or so heated isn't calculated.", "The remaining notes are on the crystal's structure and ground state.", "Without spin–orbit coupling, the gap in r²SCAN+rVV10 of a compound of Pb, Bi or Po can be far wider than the real one, as it is in PbTe and Bi₂Te₃.", "With spin–orbit coupling a gap in r²SCAN+rVV10 is usually too narrow, so it needn't be nearer the real one than the gap without."], "caution": "Some of these results are doubtful; see the notes after them.", "values": {"net_doping_per_cm3": [1e+18, 1e+19, 1e+20, 1e+21], "seebeck_coefficient_microvolt_per_K": {"300 K": [-198, -109, -68, -27], "600 K": [-387, -231, -135, -59], "900 K": [-521, -336, -193, -87]}, "seebeck_coefficient_with_scattering_by_density_of_states_microvolt_per_K": {"300 K": [-129, 27, 4, 4], "600 K": [-248, -67, 23, 9], "900 K": [-345, -154, -7, 14]}, "seebeck_coefficient_by_axis_microvolt_per_K": {"a": {"300 K": [-206, -111, -68, -26], "600 K": [-393, -235, -134, -59], "900 K": [-523, -337, -191, -86]}, "b": {"300 K": [-189, -99, -66, -31], "600 K": [-372, -219, -135, -67], "900 K": [-513, -331, -196, -96]}, "c": {"300 K": [-194, -112, -69, -25], "600 K": [-389, -235, -137, -55], "900 K": [-523, -339, -193, -82]}}, "conductivity_over_relaxation_time_1e18_per_ohm_m_s": {"300 K": [0.25, 1.4, 6.8, 36], "600 K": [0.12, 0.98, 6.0, 33], "900 K": [0.072, 0.68, 5.1, 29]}, "conductivity_over_relaxation_time_by_axis_1e18_per_ohm_m_s": {"a": {"300 K": [0.3, 1.8, 8.9, 45], "600 K": [0.15, 1.3, 7.9, 42], "900 K": [0.092, 0.87, 6.6, 37]}, "b": {"300 K": [0.18, 0.95, 4.0, 24], "600 K": [0.084, 0.65, 3.7, 22], "900 K": [0.047, 0.44, 3.2, 20]}, "c": {"300 K": [0.26, 1.4, 7.4, 40], "600 K": [0.13, 1.0, 6.6, 36], "900 K": [0.077, 0.72, 5.6, 31]}}, "undoped_seebeck_coefficient_microvolt_per_K": {"600 K": -510, "900 K": -318}, "undoped_seebeck_coefficient_with_scattering_by_density_of_states_microvolt_per_K": {"600 K": -886, "900 K": -573}, "undoped_seebeck_coefficient_by_axis_microvolt_per_K": {"a": {"600 K": -619, "900 K": -392}, "b": {"600 K": -125, "900 K": -41}, "c": {"600 K": -740, "900 K": -471}}, "undoped_conductivity_over_relaxation_time_1e18_per_ohm_m_s": {"600 K": 4.1e-05, "900 K": 0.003}, "undoped_conductivity_over_relaxation_time_by_axis_1e18_per_ohm_m_s": {"a": {"600 K": 4.9e-05, "900 K": 0.0037}, "b": {"600 K": 3.7e-05, "900 K": 0.0026}, "c": {"600 K": 3.8e-05, "900 K": 0.0029}}, "undoped_carriers_of_each_sign_per_cm3": {"600 K": 250000000000000.0, "900 K": 3e+16}, "fermi_level_above_the_conduction_band_bottom_eV": {"300 K": [0.01, 0.11, 0.24, 0.5], "600 K": [-0.08, 0.05, 0.21, 0.48], "900 K": [-0.23, -0.05, 0.16, 0.44]}, "conductivity_mass_in_electron_masses": {"300 K": [0.11, 0.21, 0.42, 0.78], "600 K": [0.23, 0.29, 0.47, 0.85], "900 K": [0.39, 0.42, 0.55, 0.97]}, "seebeck_mass_in_electron_masses": {"300 K": [0.094, 0.18, 0.5, 0.89], "600 K": [0.22, 0.29, 0.57, 1.0], "900 K": [0.41, 0.45, 0.65, 1.0]}, "highest_power_factor_over_relaxation_time_1e10_W_per_m_K2_s": {"300 K": 4.4, "600 K": 14, "900 K": 24}, "doping_at_that_power_factor_per_cm3": {"300 K": 5e+20, "600 K": 4e+20, "900 K": 5e+20}, "seebeck_coefficient_at_that_power_factor_microvolt_per_K": {"300 K": -47, "600 K": -85, "900 K": -119}, "with_a_coefficient_of_at_least_100_microvolt_per_K": {"highest_power_factor_over_relaxation_time_1e10_W_per_m_K2_s": {"300 K": 3.1, "600 K": 13}, "doping_at_that_power_factor_per_cm3": {"300 K": 3e+19, "600 K": 3e+20}, "seebeck_coefficient_at_that_power_factor_microvolt_per_K": {"300 K": -101, "600 K": -101}}, "gap_of_these_bands_eV": 1.12}, "structure": {"cell": {"a": 7.785, "b": 10.643, "c": 7.479}, "sites": [["Ca", "4c", 0.0385, 0.25, 0.0992], ["Ca", "8d", 0.1986, 0.0506, 0.6961], ["Bi", "4c", 0.4391, 0.25, 0.9842], ["P", "4a", 0, 0, 0]], "relaxed_in": "r²SCAN+rVV10", "starting_structure": "a calculated one from the Open Quantum Materials Database"}, "ground_state": {"method": "r²SCAN+rVV10", "program": "dft", "energy_above_hull_meV_per_atom": 0, "magnetic_order": "none"}, "notes_on_the_results": {"notes": ["The bands are r²SCAN's, corrected by a fit to HSE06's own levels at 59 k-points. Near the edges the fit misses a point that is left out of it by about 24 meV, on average.", "The bands have a gap of 1.12 eV, against a gap of 1.12 eV in r²SCAN with spin–orbit coupling.", "Within 0.3 eV of their bottom, the conduction bands have minima at Γ (one valley). Near the conduction band's bottom the fit misses one of HSE06's own levels by 52 meV, so a valley there may be only the fit's, and the electrons' masses and coefficients may be well off.", "The undoped values hang on the gap, and the coefficient above all on the assumption that electrons and holes have the same relaxation time. At 600 and 900 K they hold only for a perfect crystal, since a real one's defects can outnumber so few carriers. At 600 K the coefficient can be tens of μV/K off, since the sums count no state over 18 kT from the Fermi level. At 300 K the gap is too wide for the sums to give them.", "The highest power factor is sought among the dopings of 10¹⁷ to 10²¹ per cm³ that give the coefficient the carriers' own sign, and leave the Fermi level within 0.5 eV of the gap. At 300 and 600 K its coefficient is under 100 μV/K in size, so the carriers' own conduction of heat would leave a poor thermoelectric."]}, "run_times": {"this_property": ["r²SCAN single point, 2 runs (20 atoms): 18 s (3×3×3 k-mesh) and 34 s (72 k-points) on 4 vCPUs (AMD EPYC).", "r²SCAN single point with band energies (20 atoms, 3×3×3 k-mesh, bands at 42 k-points): 20 s on 16 vCPUs (AMD EPYC).", "r²SCAN single point with band energies (20 atoms, 3×3×3 k-mesh, bands at 4 k-points): 20 s on 4 vCPUs (AMD EPYC).", "r²SCAN+SOC single point with band energies, 5 runs (20 atoms, 3×3×3 k-mesh): from 28 s (bands at 25 k-points) to 57 s (bands at 20 k-points) on 16 vCPUs, summing to 3.2 min.", "Gaussian-process model of a hybrid's correction to the bands, 5 runs: 2 to 5 s each on 4 vCPUs (Intel Xeon), summing to 16 s.", "HSE06+SOC single point with band energies, 8 runs (20 atoms, 8 k-points, light settings): from 92 s to 4.6 min (both of those: bands at 6 k-points) on 32 vCPUs (Intel Xeon), summing to 20 min.", "BoltzTraP2, band interpolation and Boltzmann transport (20 atoms, 16 bands, 74 irreducible k-points): 10 s on 4 vCPUs (Intel Xeon).", "BoltzTraP2, band interpolation and search for valleys (20 atoms, 16 bands, 74 irreducible k-points): 6 s on 4 vCPUs (Intel Xeon).", "Together these used 12 vCPU-hours."]}}